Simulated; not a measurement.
{"case": "Ge in place of Si at the interface of SiO₂ on Si(001), graded model", "method": "The results below are calculated by density functional theory, and not measured. Each follows the name of its functional. The learned potential PET-MAD relaxed 280 starting structures. From its lowest, r²SCAN in our DFT code (PAW, 500 eV, Gaussian smearing of 0.1 eV) relaxed 18 to 0.02 eV/Å on a shifted 3×3 k-mesh, and gave the listed sites' values on 6×6. The slab has a dipole correction. Its two ends are held, at the distance that PET-MAD's relaxation or else the clean cell gave, unless r²SCAN's stress across it was over 0.3 GPa and so reset that. HSE06, also in our DFT code, ran on the whole cell at r²SCAN's structures. Its value is its difference from r²SCAN on 3×3, added to r²SCAN's. Taking that on 2×2 instead moves the energies and shifts that are given by up to 0.01 eV. For the lower density, only each region's lowest site, and any undistorted rival of a distorted one, were relaxed again by r²SCAN in a wider cell, with spin where they had it and values on 2×2. The meshes leave a change of under about 0.03 eV between the densities unresolved. A site has spin only where a moment is given. Nothing has spin–orbit coupling.", "check_against_measurements": "This method failed its check against measurements: at Si/SiO₂, r²SCAN missed six segregation energies from silicon's interior by 0.46 eV (root mean square), binding all five donors and acceptors 0.4 to 0.5 eV too weakly, and HSE06 did no better. Four energies that involve the oxide's interior put the dopant 2.5 to 4.6 eV too high there, and five potential steps missed measured changes in the band offset, mostly at unknown densities of dopant, by 1.06 eV, against 0.64 eV for guessing no change. No measurement tested the offsets themselves, which site is lowest, or any interface but SiO₂ on Si and on SiC.", "numerical_checks": "In 13 cases at insulators, r²SCAN single points in VASP came within 0.06 eV of our DFT code's for one segregation energy each and any shift, and a finer k-mesh moved those by up to 0.03 eV. A longer search found one lower site for that energy, of N by 0.18 eV, and a form of Se in Si that only a dense sheet can take.", "limits": "This is one ordered interface at 0 K, with one dopant atom in each cell. It has no steps, dislocations, vacancies, clusters or second phases, which can dominate a real sample, and nothing tests whether so much of the dopant would dissolve.", "interface": "Calculated figures here are r²SCAN's, unless another method is named. The slab has 30 Å of Si(001), at r²SCAN's lattice constant (a = 5.444 Å), under 15 Å of SiO₂. The oxide is one small network of SiO₄ tetrahedra, of about 2.1 g/cm³ on average, which stands in for the glass but repeats with the cell. The middle of its widest cage is about 3.1 Å from the nearest atom. No bond dangles, and hydrogen closes both outer faces. The cell has four Si atoms that bond both to O and to the semiconductor, with which they are counted. They lie over 2.4 Å of height, and of them one has one O neighbour, two have two O neighbours and one has three O neighbours. One O atom bridges two of them. It is from 256 networks that were annealed by switching bonds under a model of springs. Of the denser ones with this bonding, the learned potential PET-MAD picked and annealed four of low energy, and r²SCAN's energies chose among those. A real interface has many local structures, and this is only one. It was relaxed in r²SCAN with its top free, and its outer atoms at both ends are held from then on. Two dozen coolings of 3 ps with PET-MAD, which began at 700 to 1900 K, all returned to it.", "definitions": "The segregation energy is that of the cell with Ge on the lowest site found at the interface, less that with it on the lowest found in one side's interior, both in place of Si. It is negative where the dopant prefers the interface, which reaches from about 4.2 Å under the boundary to 3.5 Å over it. The boundary is the height at which Si, below, meets SiO₂. The energies in sites count from that lowest site at the interface. Every cell is neutral and has one dopant, so in an interior too the dopants form a sheet. Its carriers can pass to the other side, 1 to 2 nm away, so that reference isn't a bulk crystal's at a set Fermi level. The shift, or potential step, is the rise that the dopant gives to the bands of SiO₂ against those of Si, from the electrostatic potential at each side's deep atoms. Ge was also tried in place of O or as an interstitial, with DFT only where the potential put that near the lowest. Sites that replace different atoms are compared at the chemical potentials that the crystals Si and SiO₂ set, which is the oxygen-poor limit, with silica or germania in the quartz form.", "dopant_density_in_1e14_per_cm2": 1.69, "segregation_energy_eV": {"from the interior of Si": {"r2SCAN": -0.07, "HSE06": -0.07}, "from the interior of SiO₂": {"r2SCAN": null, "HSE06": null}}, "potential_step_eV": {"r2SCAN": -0.06, "HSE06": -0.06}, "lowest_site_at_the_interface": {"relaxed_in": "r2SCAN", "place": "the second atomic layer of Si", "sort": "in place of Si", "height_over_the_boundary_A": -1.1, "neighbours": "4 Si at 2.39 to 2.45 Å", "replaces_atom": 108}, "partition_energy_eV": {"inside SiO₂ less inside Si": {"r2SCAN": null, "HSE06": null}}, "at_a_lower_density_in_r2SCAN": {"dopant_density_in_1e14_per_cm2": 0.42, "segregation_energy_eV": {"from the interior of Si": -0.07, "from the interior of SiO₂": null}, "potential_step_eV": -0.01, "neighbours_at_the_interface": "4 Si at 2.39 to 2.45 Å"}, "sites": [{"relaxed_in": "r2SCAN", "place": "the interior of Si", "sort": "in place of Si", "height_over_the_boundary_A": -14.7, "neighbours": "4 Si at 2.39 Å", "replaces_atom": 42, "counts_as_the_interface": false, "energy_eV": {"r2SCAN": 0.07, "HSE06": 0.07}}, {"relaxed_in": "r2SCAN", "place": "the sixth atomic layer of Si", "sort": "in place of Si", "height_over_the_boundary_A": -7.9, "neighbours": "4 Si at 2.38 to 2.40 Å", "replaces_atom": 21, "counts_as_the_interface": false, "energy_eV": {"r2SCAN": 0.07}}, {"relaxed_in": "r2SCAN", "place": "the third atomic layer of Si", "sort": "in place of Si", "height_over_the_boundary_A": -3.7, "neighbours": "4 Si at 2.40 to 2.42 Å", "replaces_atom": 11, "counts_as_the_interface": true, "energy_eV": {"r2SCAN": 0.05}, "potential_step_eV": {"r2SCAN": 0.0}}, {"relaxed_in": "r2SCAN", "place": "the second atomic layer of Si", "sort": "in place of Si", "height_over_the_boundary_A": -2.5, "neighbours": "4 Si at 2.37 to 2.40 Å", "replaces_atom": 6, "counts_as_the_interface": true, "energy_eV": {"r2SCAN": 0.03}, "potential_step_eV": {"r2SCAN": -0.02}}, {"relaxed_in": "r2SCAN", "place": "the second atomic layer of Si", "sort": "in place of Si", "height_over_the_boundary_A": -2.5, "neighbours": "4 Si at 2.38 to 2.41 Å", "replaces_atom": 5, "counts_as_the_interface": true, "energy_eV": {"r2SCAN": 0.03}, "potential_step_eV": {"r2SCAN": -0.02}}, {"relaxed_in": "r2SCAN", "place": "the second atomic layer of Si", "sort": "in place of Si", "height_over_the_boundary_A": -2.4, "neighbours": "4 Si at 2.39 to 2.41 Å", "replaces_atom": 8, "counts_as_the_interface": true, "energy_eV": {"r2SCAN": 0.01, "HSE06": 0.02}, "potential_step_eV": {"r2SCAN": -0.02, "HSE06": -0.02}}, {"relaxed_in": "r2SCAN", "place": "the first atomic layer of Si", "sort": "in place of Si", "height_over_the_boundary_A": -1.3, "neighbours": "1 O at 1.79 Å and 3 Si at 2.39 to 2.44 Å", "replaces_atom": 100, "counts_as_the_interface": true, "energy_eV": {"r2SCAN": 0.84}, "potential_step_eV": {"r2SCAN": 0.25}}, {"relaxed_in": "r2SCAN", "place": "the second atomic layer of Si", "sort": "in place of Si", "height_over_the_boundary_A": -1.1, "neighbours": "4 Si at 2.39 to 2.45 Å", "replaces_atom": 108, "counts_as_the_interface": true, "energy_eV": {"r2SCAN": 0.0, "HSE06": 0.0}, "potential_step_eV": {"r2SCAN": -0.06, "HSE06": -0.06}}, {"relaxed_in": "r2SCAN", "place": "the interior of SiO₂", "sort": "in place of Si", "height_over_the_boundary_A": 7.6, "neighbours": "4 O at 1.73 to 1.74 Å", "replaces_atom": 111, "counts_as_the_interface": false, "energy_eV": {"r2SCAN": 3.92, "HSE06": 3.82}}, {"relaxed_in": "r2SCAN", "place": "the interior of SiO₂", "sort": "in place of O", "height_over_the_boundary_A": 8.7, "neighbours": "2 Si at 2.40 Å", "replaces_atom": 128, "moved_off_that_site_A": 1.3, "counts_as_the_interface": false, "energy_eV": {"r2SCAN": 3.11}, "raises_the_upper_ends_levels_against_the_lowers_by_eV": {"r2SCAN": -0.22}}, {"relaxed_in": "r2SCAN", "place": "the interior of SiO₂", "sort": "in place of O", "height_over_the_boundary_A": 9.1, "neighbours": "2 Si at 2.38 to 2.42 Å", "replaces_atom": 143, "moved_off_that_site_A": 1.3, "largest_move_of_another_atom_A": 0.8, "counts_as_the_interface": false, "energy_eV": {"r2SCAN": 3.2}, "raises_the_upper_ends_levels_against_the_lowers_by_eV": {"r2SCAN": 0.11}}, {"relaxed_in": "r2SCAN", "place": "the interior of SiO₂", "sort": "in place of Si", "height_over_the_boundary_A": 9.5, "neighbours": "4 O at 1.72 to 1.73 Å", "replaces_atom": 113, "counts_as_the_interface": false, "energy_eV": {"r2SCAN": 3.93}}], "change_in_an_electrons_potential_energy": {"about": "In r²SCAN, with the dopant on that lowest site: the median over the other atoms in slices of 4 Å, against the deep atoms of Si.", "height_over_the_boundary_A": [-29, -26, -22, -17, -13, -10, -7, -2, 2, 6, 10, 14], "eV": [0.0, 0.0, 0.0, 0.0, 0.0, 0.0, 0.0, -0.01, -0.05, -0.06, -0.06, -0.06]}, "why_null": ["For r²SCAN's segregation energy from SiO₂, HSE06's segregation energy from SiO₂, r²SCAN's partition energy, HSE06's partition energy and the lower density's energy from SiO₂: such values for the interior of SiO₂ missed measurements by 2.5 eV or more, so the calculated energies in the oxide are given only in sites."], "structures": {"about": "Cartesian positions in Å, both relaxed in r²SCAN. The doped one has the lowest site at the interface, and began from PET-MAD's relaxed structure. Atoms count from 1.", "cell": [[7.6995, 0.0, 0.0], [0.0, 7.6995, 0.0], [0.0, 0.0, 59.8779]], "boundary_z": 37.13, "held_atoms": [81, 82, 83, 84, 85, 86, 87, 88, 89, 90, 91, 92, 93, 94, 95, 96, 101, 103, 118, 119, 120, 121, 125, 127, 134, 141, 150, 156, 159], "clean": ["Si 2.568 6.388 47.371", "Si 4.030 1.431 51.737", "Si 6.597 5.967 43.542", "Si 6.561 5.600 51.780", "Si 5.787 2.005 34.659", "Si 5.857 5.680 34.618", "Si 1.823 2.038 34.635", "Si 1.973 5.717 34.680", "Si 5.777 3.834 33.173", "Si 5.808 0.004 33.382", "Si 1.896 0.014 33.392", "Si 1.933 3.883 33.189", "Si 3.851 3.862 31.847", "Si 3.850 0.024 32.026", "Si 0.005 7.698 31.972", "Si 0.009 3.863 31.849", "Si 3.856 1.898 30.569", "Si 3.845 5.834 30.579", "Si 0.018 1.902 30.561", "Si 7.693 5.812 30.549", "Si 5.783 1.913 29.209", "Si 5.764 5.813 29.202", "Si 1.937 1.907 29.198", "Si 1.928 5.809 29.204", "Si 5.772 3.861 27.868", "Si 5.777 0.014 27.820", "Si 1.929 0.007 27.816", "Si 1.933 3.859 27.865", "Si 3.853 3.858 26.494", "Si 3.854 0.010 26.463", "Si 0.002 0.010 26.465", "Si 0.002 3.861 26.503", "Si 3.851 1.941 25.117", "Si 3.854 5.776 25.119", "Si 0.001 1.944 25.123", "Si 0.002 5.775 25.122", "Si 5.777 1.939 23.759", "Si 5.778 5.777 23.758", "Si 1.925 1.939 23.759", "Si 1.927 5.778 23.760", "Si 5.777 3.857 22.392", "Si 5.778 0.008 22.403", "Si 1.926 0.008 22.404", "Si 1.927 3.858 22.393", "Si 3.852 3.857 21.034", "Si 3.852 0.007 21.042", "Si 0.002 0.007 21.040", "Si 0.002 3.857 21.033", "Si 3.852 1.929 19.677", "Si 3.851 5.783 19.677", "Si 0.002 1.930 19.676", "Si 0.002 5.783 19.676", "Si 5.776 1.929 18.315", "Si 5.776 5.781 18.315", "Si 1.927 1.929 18.315", "Si 1.927 5.781 18.315", "Si 5.776 3.855 16.956", "Si 5.776 0.005 16.953", "Si 1.927 0.005 16.953", "Si 1.927 3.855 16.956", "Si 3.851 3.854 15.594", "Si 3.851 0.004 15.593", "Si 0.001 0.004 15.593", "Si 0.001 3.854 15.595", "Si 3.851 1.929 14.233", "Si 3.851 5.778 14.233", "Si 0.001 1.929 14.233", "Si 0.001 5.778 14.233", "Si 5.776 1.928 12.872", "Si 5.776 5.777 12.872", "Si 1.926 1.928 12.872", "Si 1.926 5.777 12.872", "Si 5.775 3.852 11.512", "Si 5.775 0.002 11.512", "Si 1.926 0.002 11.512", "Si 1.926 3.852 11.512", "Si 3.850 3.850 10.153", "Si 3.850 0.000 10.153", "Si 0.001 0.000 10.153", "Si 0.001 3.850 10.153", "Si 3.850 1.925 8.796", "Si 3.850 5.775 8.796", "Si 0.000 1.925 8.796", "Si 0.000 5.775 8.796", "Si 5.775 1.925 7.435", "Si 5.775 5.775 7.435", "Si 1.925 1.925 7.435", "Si 1.925 5.775 7.435", "H 5.775 0.771 6.500", "H 5.775 3.079 6.500", "H 5.775 6.929 6.500", "H 5.775 4.621 6.500", "H 1.925 3.079 6.500", "H 1.925 0.771 6.500", "H 1.925 4.621 6.500", "H 1.925 6.929 6.500", "Si 0.177 2.586 46.601", "Si 3.782 2.265 35.870", "Si 1.968 2.787 40.351", "Si 0.054 5.089 35.896", "Si 3.562 6.149 51.914", "Si 5.222 1.011 42.719", "Si 6.892 2.528 52.227", "Si 1.234 5.495 49.870", "Si 0.532 6.769 38.531", "Si 7.414 2.028 38.225", "Si 2.135 0.528 42.471", "Si 7.648 2.681 35.967", "Si 1.035 5.633 41.309", "Si 4.875 1.760 39.806", "Si 5.565 3.366 44.715", "Si 3.322 1.233 48.821", "Si 3.211 3.492 46.707", "Si 3.588 7.570 38.010", "Si 0.654 2.492 49.526", "Si 0.760 7.583 45.197", "Si 3.961 5.340 35.943", "H 6.819 6.610 52.815", "H 3.142 5.327 53.054", "H 0.042 1.942 53.266", "H 2.922 2.355 52.011", "O 1.807 4.256 40.994", "O 3.630 0.902 42.907", "O 3.693 2.490 47.881", "O 3.697 7.689 52.402", "O 5.963 2.483 38.836", "O 7.405 2.079 50.753", "O 7.341 6.458 44.896", "O 5.580 4.763 43.894", "O 7.361 0.404 38.304", "O 3.516 2.643 39.888", "O 1.212 0.543 43.791", "O 2.082 7.198 38.421", "O 7.496 5.895 50.487", "O 1.323 6.080 48.367", "O 2.015 6.887 45.939", "O 6.767 3.418 45.792", "O 3.627 1.186 37.077", "O 0.258 6.149 39.990", "O 1.409 3.886 49.855", "O 2.456 6.091 50.737", "O 4.260 1.256 50.134", "O 0.161 1.038 46.144", "O 1.773 1.347 49.299", "O 3.419 5.029 47.173", "O 0.106 5.670 37.434", "O 1.650 3.222 46.357", "O 7.663 5.383 42.481", "O 4.461 0.262 39.309", "O 5.377 2.005 52.412", "O 2.099 6.760 41.785", "O 1.592 1.641 41.432", "O 5.844 7.239 42.902", "O 5.568 1.587 41.251", "O 5.809 2.067 43.785", "O 6.939 4.140 52.375", "O 3.506 7.542 48.014", "O 4.115 3.218 45.406", "O 4.997 5.633 51.344", "O 0.955 2.624 39.094", "O 4.197 6.286 37.255", "O 3.854 3.791 36.489", "O 7.491 2.657 48.172"], "doped": ["Si 2.565 6.386 47.370", "Si 4.030 1.431 51.737", "Si 6.591 5.965 43.541", "Si 6.561 5.600 51.780", "Si 5.775 2.007 34.613", "Si 5.853 5.689 34.583", "Si 1.841 2.038 34.592", "Si 1.976 5.726 34.646", "Si 5.776 3.841 33.137", "Si 5.805 0.008 33.340", "Si 1.901 0.018 33.350", "Si 1.936 3.889 33.155", "Si 3.852 3.871 31.809", "Si 3.851 0.028 31.980", "Si 0.006 7.702 31.933", "Si 0.010 3.867 31.815", "Si 3.857 1.906 30.529", "Si 3.846 5.838 30.535", "Si 0.019 1.907 30.524", "Si 7.695 5.815 30.511", "Si 5.785 1.918 29.170", "Si 5.767 5.817 29.162", "Si 1.937 1.912 29.159", "Si 1.927 5.813 29.162", "Si 5.774 3.865 27.826", "Si 5.778 0.019 27.781", "Si 1.929 0.012 27.776", "Si 1.933 3.863 27.824", "Si 3.854 3.861 26.453", "Si 3.855 0.014 26.423", "Si 0.003 0.014 26.424", "Si 0.003 3.864 26.461", "Si 3.852 1.944 25.076", "Si 3.855 5.780 25.078", "Si 0.002 1.947 25.081", "Si 0.003 5.779 25.080", "Si 5.778 1.942 23.717", "Si 5.779 5.780 23.716", "Si 1.926 1.942 23.717", "Si 1.928 5.781 23.718", "Si 5.778 3.860 22.350", "Si 5.778 0.011 22.360", "Si 1.927 0.011 22.361", "Si 1.928 3.861 22.351", "Si 3.852 3.859 20.990", "Si 3.852 0.009 20.998", "Si 0.003 0.009 20.997", "Si 0.003 3.859 20.990", "Si 3.852 1.932 19.632", "Si 3.852 5.785 19.632", "Si 0.003 1.932 19.632", "Si 0.002 5.785 19.631", "Si 5.777 1.931 18.271", "Si 5.776 5.783 18.270", "Si 1.927 1.931 18.270", "Si 1.927 5.783 18.270", "Si 5.776 3.856 16.910", "Si 5.776 0.007 16.908", "Si 1.927 0.007 16.907", "Si 1.927 3.856 16.910", "Si 3.851 3.855 15.548", "Si 3.851 0.005 15.546", "Si 0.002 0.005 15.546", "Si 0.002 3.855 15.548", "Si 3.851 1.930 14.186", "Si 3.851 5.779 14.186", "Si 0.001 1.930 14.186", "Si 0.001 5.779 14.186", "Si 5.776 1.928 12.824", "Si 5.776 5.777 12.824", "Si 1.926 1.928 12.824", "Si 1.926 5.777 12.824", "Si 5.775 3.852 11.463", "Si 5.775 0.003 11.464", "Si 1.926 0.003 11.464", "Si 1.926 3.852 11.463", "Si 3.850 3.850 10.103", "Si 3.850 0.001 10.104", "Si 0.001 0.001 10.104", "Si 0.001 3.850 10.103", "Si 3.850 1.925 8.745", "Si 3.850 5.775 8.745", "Si 0.000 1.925 8.745", "Si 0.000 5.775 8.745", "Si 5.775 1.925 7.384", "Si 5.775 5.775 7.384", "Si 1.925 1.925 7.384", "Si 1.925 5.775 7.384", "H 5.775 0.771 6.449", "H 5.775 3.079 6.449", "H 5.775 6.929 6.449", "H 5.775 4.621 6.449", "H 1.925 3.079 6.449", "H 1.925 0.771 6.449", "H 1.925 4.621 6.449", "H 1.925 6.929 6.449", "Si 0.174 2.582 46.602", "Si 3.787 2.269 35.835", "Si 1.965 2.788 40.366", "Si 0.054 5.127 35.866", "Si 3.562 6.149 51.914", "Si 5.212 1.007 42.722", "Si 6.892 2.528 52.227", "Si 1.234 5.494 49.871", "Si 0.538 6.777 38.526", "Si 7.406 2.033 38.257", "Si 2.129 0.525 42.479", "Ge 7.652 2.682 35.969", "Si 1.044 5.627 41.313", "Si 4.864 1.756 39.804", "Si 5.563 3.362 44.713", "Si 3.321 1.230 48.820", "Si 3.208 3.488 46.705", "Si 3.590 7.580 37.982", "Si 0.655 2.491 49.526", "Si 0.752 7.579 45.200", "Si 3.960 5.347 35.912", "H 6.819 6.610 52.815", "H 3.142 5.327 53.054", "H 0.042 1.942 53.266", "H 2.922 2.355 52.011", "O 1.823 4.247 41.033", "O 3.621 0.904 42.922", "O 3.692 2.488 47.879", "O 3.697 7.689 52.402", "O 5.952 2.497 38.847", "O 7.405 2.079 50.753", "O 7.334 6.453 44.898", "O 5.579 4.757 43.890", "O 7.355 0.414 38.363", "O 3.505 2.636 39.887", "O 1.199 0.540 43.794", "O 2.081 7.222 38.394", "O 7.496 5.895 50.487", "O 1.321 6.077 48.367", "O 2.010 6.885 45.939", "O 6.764 3.415 45.792", "O 3.642 1.196 37.050", "O 0.289 6.116 39.971", "O 1.410 3.885 49.858", "O 2.456 6.091 50.737", "O 4.260 1.255 50.133", "O 0.154 1.033 46.150", "O 1.772 1.346 49.299", "O 3.416 5.026 47.171", "O 0.098 5.713 37.401", "O 1.648 3.216 46.354", "O 7.657 5.390 42.475", "O 4.459 0.263 39.288", "O 5.377 2.005 52.412", "O 2.101 6.758 41.791", "O 1.585 1.631 41.434", "O 5.833 7.235 42.906", "O 5.551 1.575 41.251", "O 5.808 2.064 43.784", "O 6.939 4.140 52.375", "O 3.504 7.540 48.013", "O 4.113 3.215 45.404", "O 4.997 5.633 51.344", "O 0.940 2.653 39.115", "O 4.189 6.290 37.229", "O 3.855 3.796 36.454", "O 7.491 2.659 48.173"]}, "run_times": ["r²SCAN relaxation in our DFT code, 20 runs (163 to 164 atoms): 84 to 503 s each on 16 vCPUs (AMD EPYC).", "search of the dopant's sites with the learned potential PET-MAD (163 atoms): 521 s on 16 vCPUs (AMD EPYC).", "r²SCAN single point in our DFT code, 25 runs (2 to 163 atoms): 4 to 333 s each on 16 vCPUs (AMD EPYC).", "HSE06 single point in our DFT code, 5 runs (163 atoms): 118 to 168 s each on 32 vCPUs (AMD EPYC).", "HSE06 single point in our DFT code, 5 runs (163 atoms): 99 to 139 s each on 16 vCPUs (AMD EPYC).", "r²SCAN relaxation in our DFT code, 4 runs (652 atoms): 544 to 2,434 s each on 60 vCPUs (Intel Xeon).", "r²SCAN single point in our DFT code, 4 runs (652 atoms): 261 to 503 s each on 32 vCPUs (AMD EPYC).", "r²SCAN band edges of a bulk crystal in our DFT code, 2 runs (2 atoms): 4 to 5 s each on 16 vCPUs (AMD EPYC).", "HSE06 band edges of a bulk crystal in our DFT code (2 atoms): 6 s on 16 vCPUs (AMD EPYC)."]}